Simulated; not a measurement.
{"formula": "LiBaB9O15", "space_group": "R-3c", "property": "the band gap in LAK, TASK, mTASK or HLE17, semilocal stand-ins for a hybrid", "method": {"name": "a meta-GGA made for gaps, starting from the crystal as relaxed in r²SCAN", "program": "VASP 6.6.1", "settings": {"functional": "HLE17"}, "run_in": "HLE17", "in_general": "Each meta-GGA is self-consistent on the ground state's structure and magnetic order, without spin–orbit coupling. Against measured gaps, our mean signed errors for s–p semiconductors and for insulators over 4.5 eV were: TASK +0.1 and −0.5 eV, mTASK +0.4 and +0.5, LAK −0.2 and −2.4, HLE17 −0.3 and −1.7, and r²SCAN −0.6 and −2.5. All were low for oxides with empty d shells, and TASK averaged −0.7 in oxides and fluorides. VASP gives the levels, and our own scripts find the band edges. Any check in GPAW calls Libxc through a wrapper of our own for LAK and HLE17, and makes some of its PAW files afresh.", "caveats": ["HLE17's authors scaled its exchange and correlation empirically, partly to match semiconductors' measured band gaps, and this crystal may have been among those used."]}, "structure": {"cell": {"a": 11.019, "c": 17.066}, "sites": [["Li", "6a", 0, 0, 0.25], ["Ba", "6b", 0, 0, 0], ["B", "18e", 0.4309, 0, 0.25], ["B", "36f", 0.0652, 0.2688, 0.1888], ["O", "18e", 0.1725, 0, 0.25], ["O", "36f", 0.0158, 0.2686, 0.9723], ["O", "36f", 0.1056, 0.5513, 0.7936]], "relaxed_in": "r²SCAN", "starting_structure": "a measured one from the Crystallography Open Database"}, "values": {"band_gap_in_HLE17_in_eV": 7.51, "excess_of_the_least_direct_gap_over_the_band_gap_in_HLE17_in_eV": 0}, "notes_on_the_results": {"notes": ["Band gap in HLE17, by VASP, on the structure that r²SCAN gave: 7.51 eV, direct, at Γ.", "Band gap in r²SCAN itself, by our DFT code in the ground state: 6.23 eV, direct, at Γ."]}, "run_times": {"this_calculation": ["VASP, HLE17 ground state and band-edge search (52 atoms, 3×3×3 k-mesh): 15 min on 16 vCPUs (Intel Xeon)."]}}